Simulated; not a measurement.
{"formula": "ZrNi5Al4", "space_group": "P4/mmm", "property": "relaxed structure and formation energy", "method": {"name": "r²SCAN", "program": "dft", "known_error": "On alloys and other crystals with few anions or none in our tests, it missed measured formation enthalpies by 0.05 eV per atom and volumes by 1.5% on average. Its competing phases and elements may have used any of our builds. Put on one zero, their energies agreed within 0.13 meV per atom in nine of ten, but about one magnetic run in fifty ended in another state."}, "notes": ["A learned potential took the relaxation's first steps, and DFT finished it. No distortion of lower symmetry was looked for, except any that an order of spins or orbitals brings, so the crystal may be unstable against one.", "The hull is built from a list of measured and predicted phases of these elements, in the same method. Most of those were relaxed by a learned potential and then loosely by DFT, which in a few left the potential's cell as it was.", "In our tests the cohesive energies of 22 transition metals missed by 0.4 eV per atom on average, and a compound carries its elements' errors in proportion.", "The states at the Fermi level are averaged over about 0.1 eV.", "A label such as Ni1 counts that element's sites, in the structure's order.", "The formation energy is relative to ω-Zr (lower in r²SCAN than its usual form), ferromagnetic fcc Ni and fcc Al.", "Our list of phases has no other structure of this formula, so none was compared."], "caution": "Some of these results are doubtful; see the notes after them.", "structure": {"cell": {"a": 2.889, "c": 15.056}, "sites": [["Zr", "1a", 0, 0, 0], ["Ni", "1d", 0.5, 0.5, 0.5], ["Ni", "2h", 0.5, 0.5, 0.1274], ["Ni", "2h", 0.5, 0.5, 0.3133], ["Al", "2g", 0, 0, 0.2173], ["Al", "2g", 0, 0, 0.4063]], "relaxed_in": "r²SCAN", "before_relaxation": {"source": "a calculated one from the Alexandria database", "space_group": "P4/mmm", "cell": {"a": 2.934, "c": 15.027}, "sites": [["Zr", "1a", 0, 0, 0], ["Ni", "1d", 0.5, 0.5, 0.5], ["Ni", "2h", 0.5, 0.5, 0.1279], ["Ni", "2h", 0.5, 0.5, 0.3141], ["Al", "2g", 0, 0, 0.2179], ["Al", "2g", 0, 0, 0.4065]]}}, "values": {"formation_energy_eV_per_atom": -0.603, "energy_above_hull_meV_per_atom": 59, "cohesive_energy_eV_per_atom": 4.93, "band_gap_eV": 0.0, "states_at_fermi_level_per_eV_per_atom": 0.57, "unenhanced_sommerfeld_coefficient_mJ_per_K2_per_mol_of_atoms": 1.35, "density_g_per_cm3": 6.51, "volume_Å3_per_atom": 12.57, "magnetic_order": "ferromagnetic", "kind_of_order_is_decided_in_this_method": false, "net_moment_μB_per_formula_unit": 0.37, "dimensions_of_bonding": 3, "is_polar": false, "nearest_neighbours_Å": {"Ni–Al": 2.45, "Zr–Ni": 2.8}, "neighbours": {"Zr": "8 Ni at 2.80 Å and 4 Zr at 2.89 Å", "Ni1": "8 Al at 2.48 Å and 6 Ni (2 at 2.81 and 4 at 2.89 Å)", "Ni2": "4 Al at 2.45 Å, 5 Ni (1 at 2.80 and 4 at 2.89 Å) and 4 Zr at 2.80 Å", "Ni3": "8 Al (4 at 2.48 and 4 at 2.50 Å) and 6 Ni (1 at 2.80, 1 at 2.81 and 4 at 2.89 Å)", "Al1": "8 Ni (4 at 2.45 and 4 at 2.50 Å) and 5 Al (1 at 2.85 and 4 at 2.89 Å)", "Al2": "8 Ni at 2.48 Å and 6 Al (1 at 2.82, 1 at 2.85 and 4 at 2.89 Å)"}, "shortest_distances_of_other_pairs_Å": {"Zr–Al": 3.27}, "lowest_mixture_of_other_formulas": [{"formula": "NiAl", "space_group": "Pm-3m", "share_of_atoms": 0.6, "formation_energy_eV_per_atom": -0.676, "structure_is_from": "the Materials Project"}, {"formula": "Ni2ZrAl", "space_group": "P6_3/mmc", "share_of_atoms": 0.4, "formation_energy_eV_per_atom": -0.639, "structure_is_from": "OQMD"}], "energy_above_that_mixture_meV_per_atom": 59}, "notes_on_the_results": {"notes": ["The magnetic order is undecided, since the lowest states are too close to rank with confidence. DFT often gives a metal weak moments that the real one lacks, so this one's may not be real."]}, "run_times": {"relaxation_and_ground_state": ["The learned potential PET-OMat, first guess at the structure, which DFT may not use (10 atoms): 10 s on 4 vCPUs (AMD EPYC).", "r²SCAN single point, 12 runs: from 7 s (10 atoms, 288 k-points, spin-polarised, light settings) to 39 s (10 atoms, 676 k-points, spin-polarised) on 4 vCPUs (AMD EPYC), summing to 3.5 min.", "r²SCAN single point, 3 runs (20 atoms, spin-polarised): from 15 s (144 k-points, light settings) to 23 s (338 k-points) on 16 vCPUs (AMD EPYC), summing to 60 s.", "r²SCAN relaxation (10 atoms, 324 k-points, 6 steps): 20 s on 4 vCPUs (AMD EPYC).", "r²SCAN relaxation, 2 runs (10 atoms, 676 k-points, 4 steps): 9 s and 18 s (spin-polarised) on 16 vCPUs (AMD EPYC).", "r²SCAN single point with band energies (10 atoms, 676 k-points, bands at 175 k-points, spin-polarised): 18 s on 16 vCPUs (AMD EPYC).", "Together these used 44 vCPU-minutes."]}}